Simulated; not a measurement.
{"formula": "Rb3Tl3CaCl8", "space_group": "R-3m", "property": "refractive index and optical absorption", "method": {"name": "r²SCAN+rVV10 by independent particles, moved to HSE06's gap, without excitons, local fields, phonons or spin–orbit coupling", "program": "dft", "known_error": "In our tests on 54 crystals with direct gaps over 1.2 eV, it missed the refractive index measured below the gap by 3% on average, while Abbe numbers were about a quarter too high, and absorption near the edge was often only half the measured."}, "notes": ["If p, d or f levels of Tl form a band edge, spin–orbit coupling mixes them, which can shrink the spread between polarisations.", "The onsets share the error of HSE06's gap. In our tests on ten halides of Tl or Pb, HSE06 without spin–orbit coupling missed the measured gap by 0.3 eV on average, either way.", "In our tests on five halides of Tl or Pb, HSE06's gap with the coupling was 0.4 to 1.0 eV narrower than the measured one.", "Coordinates of k are in the reciprocal axes of the conventional cell.", "The remaining notes are on the crystal's structure and ground state.", "Without spin–orbit coupling, the gap in r²SCAN+rVV10 of a halide of Tl or Pb is typically about 10% too narrow.", "With spin–orbit coupling a gap in r²SCAN+rVV10 is usually too narrow, so it needn't be nearer the real one than the gap without."], "caution": "Some of these results are doubtful; see the notes after them.", "structure": {"cell": {"a": 8.989, "c": 22.517}, "sites": [["Rb", "9d", 0.5, 0, 0.5], ["Tl", "9e", 0.5, 0, 0], ["Ca", "3a", 0, 0, 0], ["Cl", "6c", 0, 0, 0.2513], ["Cl", "18h", 0.1442, 0.8558, 0.0706]], "relaxed_in": "r²SCAN+rVV10", "starting_structure": "a calculated one from the Alexandria database"}, "values": {"refractive_index_at_long_wavelengths": 1.72, "electronic_permittivity": 2.95, "refractive_index_at_589_nm": 1.75, "refractive_index_at_589_nm_by_polarisation": {"across c": 1.76, "along c": 1.74}, "birefringence_at_long_wavelengths": 0.02, "birefringence_at_589_nm": 0.023, "abbe_number": 29, "onset_of_direct_absorption_at_1_per_μm_eV": 5.07, "onset_above_band_gap_eV": 0.27, "onset_of_direct_absorption_at_10_per_μm_eV": 5.39, "direct_absorption_at_589_nm_per_μm": 0, "efficiency_of_an_ideal_solar_cell_0.5_μm_thick_by_direct_absorption_percent": 0.0}, "ground_state": {"method": "r²SCAN+rVV10", "program": "dft", "energy_above_hull_meV_per_atom": 42, "magnetic_order": "none"}, "notes_on_the_results": {"notes": ["Every transition is moved up by 0.63 eV, which makes the least direct gap 5.02 eV, as in HSE06. The band gap in HSE06 is 4.80 eV, and without phonons nothing is absorbed between the two.", "The transition across r²SCAN+rVV10's least direct gap, at the zone-boundary point k = (0, 0, 1.5), is allowed: its Kane energy 2|p|²/m is 1.04 eV, as a mean over polarisations (0.04 across c and 3.0 along c). That is summed over the 3 transitions within about 0.03 eV of the lowest.", "Some polarisation reaches 1 per μm at 5.03 eV, and at 5.31 eV all of them do, a spread of 0.28 eV. By axis, it is first reached at 5.31 eV across c and 5.03 eV along c.", "Up to 12 eV, the mean ε₂, smoothed by 0.1 eV, has peaks of 5.4 at 6.9 eV, 3.6 at 8.4 eV and 2.7 at 9.6 eV.", "Spin–orbit coupling, which is left out, narrows the least direct gap by 0.19 eV, and may move the onsets by as much."]}, "run_times": {"this_property": ["HSE06 single point with band energies (15 atoms, 16 k-points, bands at 2 k-points): 40 s on 16 vCPUs (Intel Xeon).", "r²SCAN+rVV10 single point with independent-particle optics (15 atoms, 50 k-points, 161 bands, k·p interpolation between the k-points): 2.0 min on 4 vCPUs (Intel Xeon).", "r²SCAN+rVV10 single point with independent-particle optics (15 atoms, 50 k-points, 1 k-point for the optics, 47 empty bands): 65 s on 4 vCPUs (Intel Xeon).", "Together these used 23 vCPU-minutes."]}}